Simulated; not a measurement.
{"formula": "BaAu2As2", "space_group": "P2_1/m", "property": "Bader charges", "method": {"name": "r²SCAN, with Bader's analysis of the density", "program": "our DFT code", "known_error": "In our tests on over 100 crystals, our DFT code's and VASP's mean charges of an element differed by 0.01 e in the median, and by about 0.3 e at most, in perchlorates, where our DFT code's match a calculation with all the electrons."}, "notes": ["Sites are numbered by element in the order of the structure's list, and are given only where an element's atoms differ by 0.05 e or more.", "A Bader charge is not an oxidation state: in a salt it's usually smaller, and in an alloy it also counts how the atoms share the space.", "Our own script averages the atoms' charges, and gives any maximum of the density on a bond between two like atoms of a non-metal or metalloid to those atoms.", "Electrons between the atoms, as in an electride, count as an atom's unless the density has a maximum there.", "The values leave out spin–orbit coupling."], "caution": "The crystal's structure or ground state is in some doubt; see the notes after the results.", "values": {"mean_charges_e": {"Ba": 1.37, "Au": -0.44, "As": -0.24}, "charges_of_unlike_sites_e": {"Au1": -0.51, "Au2": -0.38, "As1": -0.29, "As2": -0.19}, "mean_basin_volumes_Å3": {"Ba": 25.3, "Au": 23.6, "As": 21.8}}, "structure": {"cell": {"a": 4.796, "b": 4.685, "c": 10.332, "beta": 90.24}, "sites": [["Ba", "2e", 0.2463, 0.25, 0.249], ["Au", "2e", 0.2509, 0.25, 0.8821], ["Au", "2e", 0.7002, 0.25, 0.4936], ["As", "2e", 0.2066, 0.25, 0.6282], ["As", "2e", 0.7484, 0.25, 0.9991]], "relaxed_in": "r²SCAN", "starting_structure": "a calculated one, made by putting other elements into a structure from the Materials Project or the Crystallography Open Database and relaxing it with the learned potential PET-OMat"}, "ground_state": {"method": "r²SCAN", "program": "our DFT code", "energy_above_hull_meV_per_atom": 55, "magnetic_order": "none"}, "notes_on_the_results": {"notes": ["The remaining notes are on the crystal's structure and ground state.", "Learned potentials relaxed some other structures of this formula and put them higher, and DFT didn't calculate them, so one may still be lower."]}, "run_times": {"this_property": ["Our DFT code, r²SCAN single point with Bader charges (10 atoms, 360 k-points): 20 s on 16 vCPUs (AMD EPYC)."]}}